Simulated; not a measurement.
{"formula": "LaCuO2", "space_group": "R-3m", "property": "point defect", "of": {"defect": "F on O's site"}, "method": {"name": "r²SCAN supercell at one k-point, searched from several starting structures in PBEsol, corrected for its size, and set against HSE06's band edges", "program": "VASP 6.6.1, with our DFT code for the band edges and the permittivity, and pydefect 0.10.1 for the correction", "known_error": "Twenty donors' levels were 0.15 eV from measured ones on average, but the seven deeper than 0.1 eV were 0.4 off and the worst 1.4; formation energies were 0.5 eV off for Schottky and Frenkel pairs, nearly all in halides, and a like calculation of neutral oxygen vacancies was 0.8 eV off."}, "notes": ["Charges from +1 to −1 were calculated, in a supercell of 48 atoms whose images lie 9.8 Å apart. There, at one mean-value k-point, away from Γ, VASP relaxed nine defect structures with PBEsol, and then, with r²SCAN, the best at each charge that the defect held. A relaxation stops, often at its first step in the second functional, once it is predicted to gain under 4 meV more in the first or 8 meV in the second, and that gain is counted. One that runs out of steps may have up to 50 meV left. The size correction (after Kumagai and Oba) uses a static permittivity of 8.3 to 14.2 by axis.", "The remaining notes are on the crystal's structure and ground state.", "r²SCAN binds monovalent Cu in oxides too weakly against divalent Cu and the metal, by about 0.1 eV for each Cu atom in our test against measurement. So it makes Cu₂O unstable against CuO and Cu, though the real one is stable.", "r²SCAN puts Cu's and Ag's filled d levels too high, so such a compound's gap is typically 0.8 to 1.5 eV too narrow, and can close."], "caution": "Some of these results are doubtful; see the notes after them.", "structure": {"cell": {"a": 3.853, "c": 16.889}, "sites": [["La", "3a", 0, 0, 0], ["Cu", "3b", 0, 0, 0.5], ["O", "6c", 0, 0, 0.3937]], "relaxed_in": "r²SCAN", "starting_structure": "a measured one from the Crystallography Open Database"}, "values": {"host_band_gap_eV": 3.87, "stable_charges": [1, 0, -1], "transition_levels": [{"charges": "+1/0", "above_valence_band_eV": 2.76, "below_conduction_band_eV": 1.11}, {"charges": "0/-1", "above_valence_band_eV": 2.76, "below_conduction_band_eV": 1.11}], "formation_energy_with_fermi_level_at_valence_band_top_eV": {"+1": -0.05, "0": 2.71, "-1": 5.47}, "formation_energy_with_fermi_level_in_mid_gap_eV": 1.89, "growth_for_these_energies": {"favours_the_defect": "most", "chemical_potentials_from_elements_at_0_K_eV": {"F": -3.96, "O": -1.54}, "in_equilibrium_with": ["the phases into which the crystal would decompose, in its place", "elemental Cu", "solid LaOF from the Materials Project"]}, "unpaired_electrons": {"+1": 0, "0": 1, "-1": 0}, "capture_of_a_carrier": {"charge_before": 0, "captures": "hole", "zero_phonon_line_eV": 2.76, "relaxation_energy_eV": 0.97, "mean_phonon_energy_meV": 34, "huang_rhys_factor": null, "classical_barrier_to_nonradiative_capture_eV": 0.82, "emission_peak_if_radiative_eV": 1.79, "emission_width_at_300_K_eV": 0.56}}, "ground_state": {"method": "r²SCAN", "program": "our DFT code", "energy_above_hull_meV_per_atom": 19, "magnetic_order": "none"}, "notes_on_the_results": {"notes": ["Aligned by the mean electrostatic potential, HSE06's valence-band top lies 0.89 eV below r²SCAN's, and its conduction-band bottom 0.22 eV above r²SCAN's, whose gap is 2.75 eV with the supercell's settings. Unless it is said below, a deep level stays put while those edges move, so its depth changes by that edge's shift.", "At a charge of +1, it has 1 Cu at 1.85 Å and 3 La at 2.61 Å, where O had 1 Cu at 1.79 Å and 3 La at 2.45 Å. At a charge of 0, with one unpaired electron and 60% of the atoms' spin on three Cu, it has 3 La at 2.47 to 2.55 Å, 1 Cu at 2.59 Å and 3 O at 2.90 to 2.99 Å, where O had 1 Cu at 1.79 Å, 3 La at 2.45 Å and 3 O at 3.02 Å, and one Cu atom has moved 1.3 Å off its site. At a charge of −1, it has 1 Cu at 2.42 Å, 3 La at 2.48 to 2.59 Å and 1 O at 2.91 Å, where O had 1 Cu at 1.79 Å, 3 La at 2.45 Å and 1 O at 3.02 Å, and one Cu atom has moved 1.1 Å off its site.", "These energies put the crystal 19 meV per atom above its competing phases of other formulas, which is within the functional's error, so it is taken as level with them, which narrows the chemical potentials' range or fixes them.", "At a charge of 0 the defect can capture a hole from the valence-band top, which frees 2.76 eV. The atoms then move, by 11.3 amu^½ Å in mass-weighted distance, and give 0.97 eV to phonons, so the emission peaks at 1.79 eV. Of that relaxation, 0.19 eV is the correction for the cell's size, mostly for the ions' polarisation beyond it. The motion and its forces are only those within the cell. By the forces that set off that motion, the phonons' mean energy is 34 meV, and so the Huang–Rhys factor is 29. That makes the band 0.43 eV wide at half its height in the cold, and 0.56 eV at 300 K. The two states' parabolas cross 0.82 eV up, which is the classical barrier to capture without light. Any error in HSE06's gap passes into these energies. Stiff modes rule the phonons' mean energy, and far softer ones the atoms' motion, so that Huang–Rhys factor can't be trusted. The hole is taken from its band's edge, though by this method it first traps itself in this crystal, by 0.42 eV, which would lower the zero-phonon line by as much. In our tests in GaN, this method's emission peaks were 0.15 to 0.9 eV too low.", "Much of the conduction-band bottom lies on La, whose 4f levels r²SCAN misplaces, so the defect's levels are less sure than usual.", "F₂ and O₂ are taken as no richer than at 1000 K and 1 bar, and all else is at 0 K. With the Fermi level less than 0.05 eV above the valence-band top its energy is below zero, so it would form until it had pushed the Fermi level back.", "The charge 0 is stable by only 0.01 eV, which is within this method's error, so it may not be stable at all. Only the nearest neighbours are listed, so longer bonds may be left out. HSE06 often makes so wide a gap too narrow, by a few tenths of an eV or, in the widest, by over 2 eV, so levels may lie further from one edge or both than is given, and one just inside the true gap may be missed. The edges' error also passes into the formation energies of charged states, and of those with a shallow or localised carrier."]}, "run_times": {"this_property": ["Our DFT code, r²SCAN single point (4 atoms, 196 k-points): 6 s on 4 vCPUs (AMD EPYC).", "Our DFT code, HSE06 single point with band energies (4 atoms, 196 k-points, bands at 1 k-point): 17 s on 16 vCPUs (AMD EPYC).", "Our DFT code, r²SCAN single point with band energies (4 atoms, 256 k-points, bands at 4 k-points): 6 s on 4 vCPUs (AMD EPYC).", "Our DFT code, r²SCAN DFPT Γ-point phonons, permittivity and Born charges with their ground state (4 atoms, 196 k-points, further k-points of its own for the field's response): 22 s on 4 vCPUs (AMD EPYC).", "pydefect, finite-size charge corrections, 10 runs: 2 to 3 s each on 4 vCPUs (AMD EPYC), summing to 23 s.", "Its runs, timed or not, include those on the perfect crystal, and any on an element, but not those behind its hull of competing phases."]}}